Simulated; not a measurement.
{"formula": "Sr2MgCu2", "space_group": "P4/mbm", "property": "orbital make-up of the electronic states", "method": {"name": "r²SCAN, with Löwdin's projections of the states", "program": "our DFT code", "known_error": "In our tests on 61 crystals, our DFT code and VASP agreed within 0.05 eV on a centre and 1 point on a share nine times in ten, but another choice of orbitals often changes a share by 10 to 60% of itself, and typically moves a centre by 0.1 eV, or by 0.3 for an early metal's d and 0.7 for a metal's p."}, "notes": ["Our DFT code projects the states on free atoms' orbitals, made orthogonal by Löwdin's method, and our own script averages over energy, so counts and shares are approximate.", "A shell's centre is the mean energy of the middle 80% of its filled states, over all its element's atoms, and its marks are the means around their 10% and 90% points. Its count includes its share of the bonds, so a formally empty shell has one too.", "Energies are from the Fermi level, and states are counted down to −12 eV. A shell may have gaps between its marks, so its centre is a mean and needn't be a level. Weight in a distant band can pull a mark far out, and the centre too.", "Densities of states are of both spins, and are converged to about 5%, except beside narrow peaks and in dips. Those at the Fermi level are averaged over about 0.1 eV, so beside a steep edge they take in its tail.", "The empty d shell of Sr is projected on for the shares, and not for the counts.", "The d shell of Sr is wide enough to take in part of the neighbours' states, so its weight at the Fermi level can be too high."], "caution": "Some of these results are doubtful; see the notes after them.", "structure": {"cell": {"a": 7.886, "c": 4.335}, "sites": [["Sr", "4g", 0.18, 0.68, 0], ["Mg", "2b", 0, 0, 0.5], ["Cu", "4h", 0.3901, 0.8901, 0.5]], "relaxed_in": "r²SCAN", "starting_structure": "a calculated one from the Alexandria database"}, "values": {"filled_shells": {"Cu 3d": {"electrons_per_atom": 9.9, "centre_eV": -2.92, "lower_mark_eV": -3.4, "upper_mark_eV": -2.5}}, "states_at_the_fermi_level_per_eV_per_atom": 0.62, "mean_states_per_eV_per_atom_in_ranges_from_the_fermi_level": {"−1.5 to 0 eV": 0.39, "−0.3 to 0 eV": 0.43, "0 to 0.3 eV": 0.71, "0 to 1.5 eV": 0.74}, "shares_at_the_fermi_level_percent": {"Sr 4d": 51, "Cu 3d": 3, "the rest": 45}, "states_at_the_fermi_level_per_eV_per_atom_of_its_element": {"Sr 4d": 0.8, "Cu 3d": 0.053}}, "ground_state": {"method": "r²SCAN", "program": "our DFT code", "energy_above_hull_meV_per_atom": 80, "magnetic_order": "none"}, "notes_on_the_results": {"notes": ["Within 1.5 eV of the Fermi level the density of states, per eV and atom and averaged over about 0.1 eV, is highest (1.03) at +0.80 eV. Within 1.5 eV of the Fermi level it is lowest (0.33) at −1.25 eV.", "The rest of the states lies in shells that aren't named, such as most elements' outer s, or in no orbital, as between the atoms. At the Fermi level it is so large that the named shells are a poor description. Most metals' empty p shells aren't projected on, so their neighbours' counts and shares take in part of that weight.", "The remaining notes are on the crystal's structure and ground state.", "Another structure of this formula, one from Alexandria in space group Immm, lies 9 meV per atom below the crystal."]}, "run_times": {"this_property": ["Our DFT code, r²SCAN single point with density of states, 2 runs (10 atoms, 200 k-points, 1,215-point k-mesh for the density of states): 18 to 23 s each on 16 vCPUs (Intel Xeon).", "Of these, the runs added for the analysis of the shells (methods run: r²SCAN) used 4.8 vCPU-minutes.", "Of these, the runs added for the analysis of the Fermi level (methods run: r²SCAN) used 6.1 vCPU-minutes.", "A calculation may also rest on runs that weren't added for it."]}}